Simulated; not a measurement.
{"formula": "C13H11N3O2", "space_group": "Cc", "property": "orbital make-up of the electronic states", "method": {"name": "r²SCAN+rVV10, with Löwdin's projections of the states", "program": "our DFT code", "known_error": "In our tests on 61 crystals, our DFT code and VASP agreed within 0.05 eV on a centre and 1 point on a share nine times in ten, but another choice of orbitals often changes a share by 10 to 60% of itself, and typically moves a centre by 0.1 eV, or by 0.3 for an early metal's d and 0.7 for a metal's p."}, "notes": ["Our DFT code projects the states on free atoms' orbitals, made orthogonal by Löwdin's method, and our own script averages over energy, so counts and shares are approximate.", "A shell's centre is the mean energy of the middle 80% of its filled states, over all its element's atoms, and its marks are the means around their 10% and 90% points. Its count includes its share of the bonds, so a formally empty shell has one too.", "Energies are from the valence-band top, and states are counted down to −12 eV. A shell may have gaps between its marks, so its centre is a mean and needn't be a level. Weight in a distant band can pull a mark far out, and the centre too.", "The shares of the highest filled and the lowest empty state are means over any states that are degenerate with them. Those within 0.3 eV can differ, since a flatter band nearby can outweigh that state.", "The rest of the states lies in shells that aren't named, such as most elements' outer s, or in no orbital, as between the atoms."], "caution": "Some of these results are doubtful; see the notes after them.", "structure": {"cell": {"a": 6.039, "b": 23.123, "c": 7.869, "beta": 97.03}, "sites": [["C", "4a", 0, -0.0004, 0], ["C", "4a", 0.016, 0.2136, 0.9729], ["C", "4a", 0.0653, 0.1195, 0.5469], ["C", "4a", 0.1016, 0.3106, 0.8614], ["C", "4a", 0.0775, 0.1572, 1.0136], ["C", "4a", 0.171, 0.027, 0.4307], ["C", "4a", 0.1611, 0.2506, 0.8981], ["C", "4a", 0.2079, 0.0869, 0.4549], ["C", "4a", 0.2833, 0.1361, 0.978], ["C", "4a", 0.3601, 0.4669, 0.0918], ["C", "4a", 0.3684, 0.2293, 0.8644], ["C", "4a", 0.3926, 0.4074, 0.1138], ["C", "4a", 0.4278, 0.1723, 0.9038], ["H", "4a", -0.0358, 0.1295, 0.0735], ["H", "4a", 0.0874, 0.3443, 0.3763], ["H", "4a", 0.0953, 0.1652, 0.5666], ["H", "4a", 0.2107, 0.3367, 0.7907], ["H", "4a", 0.281, 0.0024, 0.3589], ["H", "4a", 0.2819, 0.383, 0.1847], ["H", "4a", 0.3323, 0.0918, 1.0076], ["H", "4a", 0.3561, 0.2697, 0.4992], ["H", "4a", 0.4815, 0.087, 0.3196], ["H", "4a", 0.4831, 0.2576, 0.8081], ["H", "4a", 0.4698, 0.4547, 0.4828], ["O", "4a", 0.0682, 0.4648, 0.2518], ["O", "4a", 0.1707, 0.4518, 0.6604], ["N", "4a", 0.1898, 0.4946, 0.1709], ["N", "4a", 0.3834, 0.1117, 0.3892], ["N", "4a", 0.4285, 0.1678, 0.4184]], "relaxed_in": "r²SCAN+rVV10", "starting_structure": "a measured one from the Crystallography Open Database"}, "values": {"filled_shells": {"C 2p": {"electrons_per_atom": 2.8, "centre_eV": -5.23, "lower_mark_eV": -9.7, "upper_mark_eV": -1.6}, "H 1s": {"electrons_per_atom": 0.7, "centre_eV": -6.41, "lower_mark_eV": -10.2, "upper_mark_eV": -3.5}, "O 2p": {"electrons_per_atom": 4.4, "centre_eV": -4.15, "lower_mark_eV": -8.9, "upper_mark_eV": -2.0}, "N 2p": {"electrons_per_atom": 2.7, "centre_eV": -6.1, "lower_mark_eV": -9.7, "upper_mark_eV": -1.3}}, "shares_within_0.3_eV_of_the_valence_band_top_percent": {"C 2p": 60, "N 2p": 31, "O 2p": 8, "the rest": 1}, "shares_within_0.3_eV_of_the_conduction_band_bottom_percent": {"O 2p": 35, "C 2p": 34, "N 2p": 27, "the rest": 3}, "shares_of_the_highest_filled_state_percent": {"C 2p": 58, "N 2p": 31, "O 2p": 9, "the rest": 1}, "shares_of_the_lowest_empty_state_percent": {"C 2p": 39, "O 2p": 34, "N 2p": 25, "the rest": 2}}, "ground_state": {"method": "r²SCAN+rVV10", "program": "our DFT code", "energy_above_hull_meV_per_atom": 339, "magnetic_order": "none"}, "notes_on_the_results": {"notes": ["What a shell has below the lowest energy that is counted, as in the 2s bands of N, O and F, is left out, so its count can be short. That limit may run through a band here, so the marks and centres of H 1s may depend on it.", "The remaining notes are on the crystal's structure and ground state.", "The crystal's relaxation moved far from the starting structure.", "Its volume ends 9% smaller and its cell's c ends 8% shorter than in the measured structure from which it began. The calculation leaves out thermal and zero-point expansion.", "In our tests on crystals of molecules, so narrow a gap in r²SCAN+rVV10 was typically 25 to 40% narrower than HSE06's, which may itself be too narrow."]}, "run_times": {"this_property": ["Our DFT code, r²SCAN+rVV10 single point with density of states (58 atoms, 100 k-points, 700-point k-mesh for the density of states): 8.6 min on 16 vCPUs (Intel Xeon)."]}}